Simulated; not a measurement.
{"material": "amorphous SiO₂/largely crystalline HfO₂ with an oxide layer of 75% Sn and 25% Ga", "family": "dipole layers between amorphous silica and largely crystalline hafnia", "design": {"dopant": "Sn", "codopant": "Ga", "share": 25}, "added_cations_1e14_per_cm2": {"Ga": 1.81, "Sn": 5.44}, "method": "Learned potentials made this structure. NEP89 quenched the two films, and PET-MAD relaxed them, and then, with every mass set to 25 u, melted the middle of the stack at 5000 K, held it at 3200 K for 4.5 ps, cooled it to 1400 K in 9 ps and then to 100 K, and relaxed it. r²SCAN at 500 eV (PAW, Γ point, dipole correction) then relaxed it for up to 12 steps, towards 0.12 eV/Å. Atoms tagged 0 stayed where the potentials put them, and those tagged 2 moved as one body. The undoped stacks' and crystalline oxides' values were calculated beforehand in the DFT code, with the same PAW files. A threshold shift is the vacuum step of a blank, which is the same stack with a layer of HfO₂, less this stack's.", "check_against_measurements": "This method missed its check: for six elements, differences between mean shifts were 0.32 V off, where 0.25 was allowed and predicting no change gives 0.44. That supports a large change's direction, and not its size. The other quantities are unchecked. No measured shift was compared for Ga. No measured shift was compared for Sn.", "limits": "There is no silicon channel, gate metal or fixed charge, and the layer was put at the interface by hand. The potentials have no explicit long-range electrostatics. PET-MAD's energies favour large dipoles more than r²SCAN's do, so it probably exaggerates differences between layers. The slab's free faces can set its gap. The melt's height is fixed by an assumed volume for each oxide, which the added thickness mostly repeats.", "note": "This is one small glass. Its step scatters from glass to glass by 0.6 to 1.2 V, depending on the layer, so only the mean of many is a prediction. A state's shares are as the DFT code divides it among the atoms, and another division would give other shares.", "zero_of_the_shifts": "The blank only adds HfO₂ to HfO₂, which should shift nothing, yet its vacuum step lies 0.26 ± 0.05 V from that of the stack with no layer, for an unknown cause. So the zero of these shifts is unsure by about that much, and those from the blank were mostly more negative than the measured ones.", "threshold_shift_of_all_cells_V": {"mean": 0.114, "standard_error": 0.069, "cells": 120, "mean_from_the_stack_with_no_layer": 0.375}, "r2SCAN": {"vacuum_step_hafnia_less_silica_eV": -1.946, "slab_gap_eV": 2.225, "highest_filled_state_shares": {"Si": 0.0, "O": 0.96, "Hf": 0.0, "Sn": 0.02, "Ga": 0.02}, "lowest_empty_state_shares": {"Si": 0.02, "O": 0.58, "Hf": 0.04, "Sn": 0.35, "Ga": 0.02}, "threshold_shift_V": -0.137, "largest_force_left_eV_per_angstrom": 0.117, "dopants": {"Ga": {"effective_coordination_number": 3.93, "oxygen_bond_angstrom": 1.877, "share_of_its_oxygens_on_Si": 0.12, "share_of_its_oxygens_on_Hf": 0.62}, "Sn": {"effective_coordination_number": 4.66, "oxygen_bond_angstrom": 2.022, "share_of_its_oxygens_on_Si": 0.24, "share_of_its_oxygens_on_Hf": 0.57}}, "Si_O_Si_bridges": 43, "oxygens_on_one_Si": 10, "O_O_bonds": 0}, "structure_from_the_learned_potentials": {"cell_angstrom": [10.5, 10.5, 29.0], "elements": "Si Si Si O O Si O Si O O O O O Si O Si O Si O O O Si O O Si O O O O O Si Si Si O Si Si O Si O O O O Si O Si O O O O O Si Si O O O Si Si O O O Si O O Si O O O O O O O O Hf O O O Hf O O O O O O O O O O O Hf Hf O O O O Hf O Hf Hf Hf Hf Hf O O O O Hf O Hf O Hf Hf O O O O Hf O O Hf O Hf Hf Hf O O Hf Hf O Hf Hf O O O O Hf O O O O O O O O O O O O Sn O O O Sn O O Sn Sn O Sn Sn O Ga O Ga O O O O", "tags": "10000010011110101010001000001111110011000001101000111111111011110110100012221221221222211111122111212121121212221121112221122111221221211122122111111111111111111111111", "positions_angstrom": [[4.847, 6.55, 11.823], [4.351, 6.326, 8.837], [2.448, 8.462, 7.988], [2.838, 4.144, 6.148], [7.627, 9.33, 5.291], [5.653, 1.527, 7.738], [4.985, 0.926, 9.06], [7.677, 0.293, 5.985], [6.146, 0.677, 6.418], [9.319, 2.952, 13.3], [8.781, 7.779, 12.217], [4.022, 6.272, 10.427], [6.856, 0.906, 15.309], [7.079, 5.138, 6.091], [7.645, 9.831, 10.954], [1.261, 4.443, 6.398], [2.066, 4.152, 10.421], [0.442, 7.311, 6.339], [4.609, 2.512, 14.538], [1.574, 8.473, 6.605], [0.241, 3.421, 5.597], [9.214, 2.897, 5.913], [10.014, 3.681, 10.483], [8.537, 1.519, 5.254], [8.112, 7.9, 5.921], [5.745, 7.101, 8.679], [7.882, 7.853, 7.542], [10.353, 6.924, 7.79], [1.074, 1.965, 9.395], [0.076, 0.062, 11.178], [0.034, 7.675, 9.247], [9.159, 10.172, 10.411], [8.942, 6.534, 11.218], [10.406, 6.656, 10.503], [7.291, 6.694, 8.531], [4.309, 4.074, 6.827], [6.578, 9.046, 13.138], [8.045, 8.398, 13.522], [3.362, 9.729, 8.336], [4.557, 2.524, 7.139], [8.149, 4.062, 5.529], [8.451, 0.153, 7.403], [8.473, 1.536, 8.271], [9.502, 8.904, 9.471], [3.984, 10.372, 9.726], [7.405, 5.312, 7.683], [1.49, 8.342, 9.28], [3.285, 7.091, 7.903], [7.002, 2.208, 8.341], [9.685, 7.836, 5.486], [6.298, 9.074, 11.513], [9.78, 4.003, 12.101], [7.996, 6.502, 9.924], [3.85, 7.243, 12.918], [8.709, 5.208, 12.104], [2.046, 3.751, 16.231], [1.302, 1.086, 10.781], [8.934, 1.116, 9.721], [4.952, 9.663, 10.829], [4.376, 4.826, 8.261], [1.974, 3.744, 12.006], [6.097, 7.484, 11.321], [1.56, 2.137, 12.012], [0.859, 3.596, 9.466], [0.984, 4.418, 8.018], [2.71, 0.322, 10.593], [1.512, 10.495, 14.818], [9.368, 2.627, 7.511], [9.93, 8.717, 16.324], [7.318, 6.586, 5.356], [1.026, 5.926, 5.76], [5.529, 4.662, 5.901], [1.259, 9.958, 19.664], [3.761, 6.446, 21.923], [6.248, 1.2, 23.682], [3.761, 9.945, 21.925], [6.43, 2.917, 19.531], [6.29, 6.446, 21.725], [1.043, 6.442, 21.746], [5.174, 4.72, 20.052], [6.247, 4.697, 23.68], [3.448, 1.192, 23.743], [5.124, 1.234, 19.954], [8.688, 8.194, 23.746], [1.002, 4.692, 23.703], [6.248, 8.202, 23.675], [9.017, 2.939, 21.931], [3.061, 7.968, 16.006], [6.461, 9.894, 19.574], [4.561, 4.648, 14.209], [5.151, 8.105, 20.059], [0.596, 4.49, 16.108], [3.373, 4.656, 16.044], [6.29, 9.953, 21.721], [2.299, 6.443, 23.326], [7.397, 2.38, 17.765], [1.248, 6.435, 19.682], [9.212, 4.852, 18.102], [10.135, 1.191, 22.226], [9.068, 1.26, 18.458], [7.54, 9.944, 23.31], [5.074, 6.438, 18.073], [1.044, 9.944, 21.745], [4.063, 1.305, 16.713], [2.465, 4.644, 19.952], [2.299, 2.942, 23.326], [5.085, 3.225, 18.009], [10.132, 4.691, 22.228], [10.093, 3.016, 18.272], [7.54, 6.444, 23.313], [2.299, 9.943, 23.326], [9.017, 9.942, 21.929], [10.393, 8.182, 20.061], [2.244, 3.351, 17.819], [6.292, 2.942, 21.723], [1.185, 3.009, 19.62], [7.865, 9.946, 17.694], [7.655, 8.198, 19.657], [7.54, 2.94, 23.312], [3.448, 8.193, 23.742], [4.879, 4.696, 22.207], [3.781, 4.782, 18.381], [6.462, 6.442, 19.534], [1.045, 2.937, 21.744], [3.763, 2.944, 21.927], [9.202, 8.266, 18.304], [3.722, 8.092, 18.308], [3.185, 4.061, 12.935], [4.878, 8.197, 22.204], [4.88, 1.195, 22.206], [4.938, 9.804, 18.241], [1.004, 8.194, 23.703], [8.686, 4.69, 23.744], [9.575, 1.449, 16.23], [10.133, 8.193, 22.228], [7.66, 1.091, 19.892], [2.39, 1.206, 19.48], [10.231, 10.069, 18.395], [1.004, 1.195, 23.703], [8.69, 1.19, 23.745], [10.434, 1.292, 20.131], [9.018, 6.443, 21.934], [3.446, 4.695, 23.741], [7.758, 6.584, 17.645], [10.418, 4.753, 20.047], [5.283, 6.609, 15.113], [7.665, 4.662, 19.408], [3.253, 1.003, 14.839], [1.784, 2.532, 15.186], [2.528, 6.408, 18.132], [4.281, 9.93, 14.288], [9.908, 3.16, 15.187], [10.319, 6.527, 18.157], [8.944, 9.668, 13.972], [1.389, 9.054, 16.074], [5.865, 2.324, 16.229], [6.179, 4.199, 15.461], [8.452, 10.36, 15.711], [7.074, 5.979, 15.798], [2.452, 8.226, 19.91], [3.905, 0.899, 18.478], [0.705, 4.538, 12.661], [4.24, 8.122, 14.492], [8.626, 4.541, 16.144], [7.995, 7.334, 14.725], [5.508, 5.274, 12.568], [2.245, 9.593, 17.833]]}, "structure_after_r2SCAN": {"cell_angstrom": [10.5, 10.5, 29.0], "elements": "Si Si Si O O Si O Si O O O O O Si O Si O Si O O O Si O O Si O O O O O Si Si Si O Si Si O Si O O O O Si O Si O O O O O Si Si O O O Si Si O O O Si O O Si O O O O O O O O Hf O O O Hf O O O O O O O O O O O Hf Hf O O O O Hf O Hf Hf Hf Hf Hf O O O O Hf O Hf O Hf Hf O O O O Hf O O Hf O Hf Hf Hf O O Hf Hf O Hf Hf O O O O Hf O O O O O O O O O O O O Sn O O O Sn O O Sn Sn O Sn Sn O Ga O Ga O O O O", "tags": "10000010011110101010001000001111110011000001101000111111111011110110100012221221221222211111122111212121121212221121112221122111221221211122122111111111111111111111111", "positions_angstrom": [[4.955, 6.627, 11.702], [4.351, 6.326, 8.837], [2.448, 8.462, 7.988], [2.838, 4.144, 6.148], [7.627, 9.33, 5.291], [5.653, 1.527, 7.738], [4.981, 0.937, 9.055], [7.677, 0.293, 5.985], [6.146, 0.677, 6.418], [9.35, 2.957, 13.222], [8.846, 7.815, 12.142], [4.008, 6.34, 10.411], [7.074, 1.097, 15.068], [7.079, 5.138, 6.091], [7.705, 9.92, 10.977], [1.261, 4.443, 6.398], [2.066, 4.233, 10.406], [0.442, 7.311, 6.339], [4.821, 2.727, 14.285], [1.574, 8.473, 6.605], [0.241, 3.421, 5.597], [9.214, 2.897, 5.913], [10.03, 3.707, 10.445], [8.537, 1.519, 5.254], [8.112, 7.9, 5.921], [5.745, 7.101, 8.679], [7.882, 7.853, 7.542], [10.353, 6.924, 7.79], [1.142, 2.001, 9.423], [0.124, 0.138, 11.208], [0.047, 7.686, 9.238], [9.225, 10.225, 10.423], [8.978, 6.542, 11.182], [10.439, 6.64, 10.474], [7.291, 6.694, 8.531], [4.309, 4.074, 6.827], [6.653, 9.035, 13.117], [8.191, 8.516, 13.431], [3.362, 9.729, 8.336], [4.557, 2.524, 7.139], [8.149, 4.062, 5.529], [8.451, 0.153, 7.403], [8.473, 1.536, 8.271], [9.537, 8.931, 9.504], [3.994, 10.381, 9.721], [7.405, 5.312, 7.683], [1.503, 8.344, 9.283], [3.285, 7.091, 7.903], [7.002, 2.208, 8.341], [9.685, 7.836, 5.486], [6.354, 9.166, 11.486], [9.789, 4.02, 12.042], [8.019, 6.488, 9.908], [4.021, 7.244, 12.891], [8.744, 5.242, 12.1], [2.266, 3.967, 15.999], [1.369, 1.134, 10.809], [8.995, 1.148, 9.705], [4.987, 9.735, 10.844], [4.376, 4.826, 8.261], [2.035, 3.835, 11.986], [6.165, 7.593, 11.206], [1.72, 2.201, 12.015], [0.886, 3.623, 9.456], [0.984, 4.418, 8.018], [2.732, 0.308, 10.61], [1.736, 10.694, 14.546], [9.368, 2.627, 7.511], [10.211, 8.967, 16.085], [7.318, 6.586, 5.356], [1.026, 5.926, 5.76], [5.529, 4.662, 5.901], [1.49, 10.206, 19.411], [3.996, 6.693, 21.663], [6.483, 1.447, 23.422], [3.996, 10.193, 21.665], [6.642, 3.152, 19.275], [6.525, 6.694, 21.466], [1.278, 6.689, 21.487], [5.392, 4.962, 19.797], [6.482, 4.944, 23.42], [3.683, 1.439, 23.483], [5.34, 1.476, 19.697], [8.923, 8.441, 23.486], [1.237, 4.94, 23.443], [6.483, 8.45, 23.416], [9.252, 3.186, 21.671], [3.344, 8.217, 15.817], [6.7, 10.131, 19.317], [4.746, 4.86, 14.008], [5.384, 8.341, 19.799], [0.833, 4.722, 15.845], [3.586, 4.884, 15.836], [6.525, 10.2, 21.462], [2.534, 6.69, 23.066], [7.595, 2.584, 17.512], [1.486, 6.683, 19.426], [9.441, 5.085, 17.916], [10.37, 1.438, 21.966], [9.294, 1.486, 18.209], [7.776, 10.191, 23.05], [5.317, 6.672, 17.819], [1.279, 10.191, 21.485], [4.301, 1.5, 16.445], [2.685, 4.884, 19.7], [2.534, 3.189, 23.066], [5.301, 3.457, 17.748], [10.367, 4.938, 21.968], [10.318, 3.243, 18.012], [7.775, 6.691, 23.053], [2.534, 10.19, 23.067], [9.252, 10.189, 21.669], [10.627, 8.414, 19.806], [2.466, 3.575, 17.583], [6.527, 3.189, 21.463], [1.417, 3.237, 19.363], [8.094, 10.161, 17.429], [7.892, 8.447, 19.408], [7.775, 3.187, 23.052], [3.683, 8.44, 23.482], [5.114, 4.943, 21.947], [4.007, 5.021, 18.13], [6.69, 6.683, 19.294], [1.28, 3.184, 21.484], [3.998, 3.192, 21.667], [9.441, 8.491, 18.051], [3.963, 8.333, 18.055], [3.237, 4.291, 12.869], [5.113, 8.444, 21.944], [5.115, 1.443, 21.946], [5.179, 10.044, 17.989], [1.238, 8.442, 23.443], [8.921, 4.937, 23.484], [9.813, 1.64, 16.017], [10.368, 8.441, 21.968], [7.887, 1.328, 19.644], [2.628, 1.449, 19.237], [10.444, 10.298, 18.178], [1.239, 1.442, 23.443], [8.925, 1.437, 23.485], [10.666, 1.541, 19.875], [9.253, 6.69, 21.674], [3.682, 4.942, 23.481], [7.986, 6.776, 17.466], [10.641, 4.994, 19.786], [5.55, 6.794, 14.927], [7.886, 4.872, 19.2], [3.468, 1.223, 14.579], [2.002, 2.713, 15.004], [2.766, 6.653, 17.886], [4.456, 10.127, 14.021], [10.127, 3.364, 15.002], [10.557, 6.759, 17.903], [9.067, 9.842, 13.721], [1.655, 9.283, 15.83], [6.094, 2.523, 15.974], [6.4, 4.385, 15.223], [8.684, 10.584, 15.465], [7.297, 6.135, 15.637], [2.685, 8.479, 19.648], [4.129, 1.133, 18.214], [0.712, 4.538, 12.656], [4.536, 8.324, 14.306], [8.85, 4.728, 15.958], [8.26, 7.558, 14.714], [5.682, 5.33, 12.331], [2.482, 9.865, 17.584]]}, "run_times": ["melt and quench of 2 cells with the learned potential PET-MAD, 64 runs (167 atoms): 2,105 to 6,058 s each on 4 vCPUs (AMD EPYC, Intel Xeon).", "r²SCAN relaxation, 128 runs (167 atoms): 113 to 1,350 s each on 16 vCPUs (AMD EPYC, Intel Xeon).", "HSE06 single point, 4 runs (167 atoms): 551 to 1,048 s each on 16 vCPUs (Intel Xeon)."]}